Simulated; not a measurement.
{"formula": "RbCeZnS3", "space_group": "Cmcm", "property": "effective masses", "method": {"name": "r²SCAN+rVV10 without spin–orbit coupling or phonons, as the bare bands' conductivity masses, averaged over each edge's carriers at 300 K", "program": "The DFT code and BoltzTraP2 26.3.1"}, "notes": ["A carrier's mass is the harmonic mean over directions.", "The distance to the next band is the least at one k-point, among the states within 0.1 eV of the edge.", "The masses are averaged over magnetic domains.", "The moments are held in their order, which a real crystal may have lost at 300 K. Another order, even of nearly the same energy, can halve or double a heavy mass.", "Values are capped at 50 mₑ. A heavier mass is only rough, and the interpolation's noise can make it far too light.", "The remaining notes are on the crystal's structure and ground state.", "r²SCAN leaves the 4f electron of trivalent Ce at the Fermi level, which can make an insulator a metal. A partly filled 4f shell has several states in r²SCAN, and a calculation can end in one that is up to 0.1 eV per atom above the lowest.", "r²SCAN+rVV10 can choose the wrong magnetic order, or give one to a crystal that really has none."], "caution": "Some of these results are doubtful; see the notes after them.", "values": {"electron_mass_mₑ": 14, "electron_masses_by_direction_mₑ": {"along a": 6.4, "along c": 20, "along b": "over 50"}, "electron_density_of_states_mass_mₑ": 19, "effective_density_of_conduction_states_at_300_K_per_cm3": 2.1e+21, "distance_to_the_next_conduction_band_of_its_spin_eV": 0.0, "hole_mass_mₑ": "over 50", "hole_masses_by_direction_mₑ": {"along a": "over 50", "along c": "over 50", "along b": "over 50"}, "hole_density_of_states_mass_mₑ": 28, "effective_density_of_valence_states_at_300_K_per_cm3": 3.8e+21, "distance_to_the_next_valence_band_of_its_spin_eV": 0.0}, "structure": {"cell": {"a": 4.12, "b": 14.358, "c": 10.957}, "sites": [["Rb", "4c", 0, 0.259, 0.25], ["Ce", "4a", 0, 0, 0], ["Zn", "4c", 0, 0.5397, 0.25], ["S", "4c", 0, 0.9439, 0.25], ["S", "8f", 0, 0.3755, 0.572]], "relaxed_in": "r²SCAN+rVV10", "starting_structure": "a calculated one from the Open Quantum Materials Database"}, "ground_state": {"method": "r²SCAN+rVV10", "program": "dft", "energy_above_hull_meV_per_atom": 20, "magnetic_order": "antiferromagnetic", "kind_of_order_is_decided_in_this_method": false}, "notes_on_the_results": {"notes": ["Electrons: 6.43 mₑ along a, 19.9 along c and 78 along b, with a harmonic mean of 13.7. Their density-of-states mass, with all bands and valleys, is 19.1 mₑ. Two bands of one spin meet at the edge, to within 5 meV.", "Holes: 140 mₑ along a, 140 along c and 520 along b, with a harmonic mean of 180. Their density-of-states mass, with all bands and valleys, is 28.3 mₑ. At the edge's own wavevector, the next band of its spin lies 0.03 eV lower. Among the states within 0.1 eV of the edge, that vertical distance falls to zero.", "The gap of these bands, 1.04 eV, is well under HSE06's, 3.30, so their edges may be other states than the real ones, or have other shapes.", "The conduction band may be cerium's 4f, which r²SCAN misplaces.", "The magnetic cell is twice as large as the crystal's primitive cell. That folds the bands, so the next band can be the same one, brought from another wavevector.", "The remaining notes are on the crystal's structure and ground state.", "The magnetic order is undecided, since the lowest states are too close to rank with confidence.", "The gap depends on the order: in r²SCAN+rVV10 and on the same k-points, another state, with a net moment of 1.0 μB per formula unit, has a gap that is 0.13 eV narrower.", "Beside the open 4f shell of trivalent Ce, the gap in r²SCAN+rVV10 usually opens at the 4f levels, and one of this size was typically a third of HSE06's in our tests."], "on_the_method": {"known_error": "We have no test on magnets or on bands as narrow as its electrons' and holes', whose masses depend strongly on the functional, and whose real carriers often hop as small polarons."}}, "run_times": {"this_property": ["r²SCAN+rVV10 single point with band energies, 7 runs (24 atoms, 72 k-points, spin-polarised): from 37 s (bands at 2 k-points) to 4.9 min (bands at 320 k-points) on 16 vCPUs, summing to 11 min.", "BoltzTraP2, band interpolation and Boltzmann transport (24 atoms, 20 bands, 473 irreducible k-points): 20 s on 4 vCPUs (Intel Xeon).", "Together these used 2.9 vCPU-hours."]}}